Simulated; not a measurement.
{"series": "Na on Sb's site in different crystals", "what_changes": "the host, in order of its band gap", "about": "These values are gathered from the members' own records, and the series may have further members that aren't given here. A pair of members is compared in the methods that have both. The methods disagree on it if two put it in opposite orders, each by more than any stated margin, and it's otherwise too close to tell if one is within that margin. Signs are counted likewise. A percentage is null where the mean size is within the margin. Agreement between methods doesn't show that they're right.", "quantities": [{"quantity": "the acceptor level, at which it turns negative, in eV above the valence-band top", "methods_and_checks": ["Each member is one guest atom in a supercell at one k-point, corrected for the cell's size, and usually by a larger cell in r²SCAN, which in narrow gaps has four. With VASP its structures were searched for in PBEsol and relaxed in r²SCAN, with rVV10 where that is named. The hybrids HSE06 and DD-RSH-CAM, in our DFT code, start mainly from those and from each other's, and r²SCAN's levels are set against HSE06's band edges, so the three aren't independent. Spin–orbit coupling is left out. Where an element has several sites, members may be on different ones. A value that isn't settled is left out, and the members' own records have further doubts. On 104 measured levels r²SCAN was 14% of the gap off on average, which passed our mark. It missed on 3d metals on a site and in Ge. On 105 measured levels HSE06 was 13% of the gap off on average, which passed our mark. It missed on 3d metals on a site, on interstitials and in Ge. On 98 measured levels DD-RSH-CAM was 16% of the gap off on average, which passed our mark. It missed on 3d metals on a site, on interstitials, in Ge, on single acceptors, on interstitial hydrogen and on 3d metals. The tests of the method as it's run here weren't blind: the calculation, and our rules for which values count, were refined after results on those cases had been seen, though nothing was fitted to them. In earlier blind tests against measurement, all three passed our mark on hydrogen and missed it on single donors, and r²SCAN passed it on 3d metals and missed it on single acceptors. A level in the gap is never negative, so the tally of signs says nothing here."], "members": [{"member": "Sb2Te3 (R-3m)", "note": "A hydrogen-like model gives it in each method.", "r²SCAN+rVV10": 0.0, "HSE06": 0.0, "DD-RSH-CAM": 0.0}, {"member": "Sb2Se3 (Pnma)", "note": "It is (0/−2) in each method.", "r²SCAN+rVV10": 0.38, "HSE06": 0.47, "DD-RSH-CAM": 0.42}, {"member": "Sb2S3 (Pnma)", "note": "It is (0/−2) in each method.", "r²SCAN+rVV10": 0.54, "HSE06": 0.59, "DD-RSH-CAM": 0.58}], "agreement": {"margin": 0.05, "all methods": {"on_each_member's_sign": {"agree": 2, "disagree": 0, "too_close_to_tell": 1}, "on_each_pair's_order": {"agree": 3, "disagree": 0}}, "HSE06 against r²SCAN+rVV10": {"on_each_member's_sign": {"agree": 2, "disagree": 0, "too_close_to_tell": 1}, "on_each_pair's_order": {"agree": 3, "disagree": 0}, "mean_difference": 0.0467, "mean_absolute_difference_as_percent_of_the_mean_size": 15.2, "mean_absolute_difference_in_changes_between_members_as_percent_of_their_mean_size": 16.7}, "DD-RSH-CAM against r²SCAN+rVV10": {"on_each_member's_sign": {"agree": 2, "disagree": 0, "too_close_to_tell": 1}, "on_each_pair's_order": {"agree": 3, "disagree": 0}, "mean_difference": 0.0267, "mean_absolute_difference_as_percent_of_the_mean_size": 8.7, "mean_absolute_difference_in_changes_between_members_as_percent_of_their_mean_size": 7.4}}}, {"quantity": "formation energy from the elements at 0 K, with the Fermi level in mid-gap, in eV", "methods_and_checks": ["The guest comes from its element at 0 K, and any atom that it replaces returns to its own, so no compound limits their chemical potentials. The Fermi level is in the middle of HSE06's gap, and each method has its own lowest charge there. The elements have r²SCAN's structures and magnetic orders in each method, but for weak moments and moves worth under 0.05 eV, and any change that r²SCAN found in a larger supercell is added in each. Unless it's noted otherwise, the r²SCAN and rev-vdW-DF2 values are VASP's, shifted by our DFT code's difference from it on single points in r²SCAN. The HSE06 value comes from the same code and supercells as its levels, with no dispersion forces. The rev-vdW-DF2 value comes from single points in VASP on r²SCAN's structures and spins, at each charge within 0.5 eV of the lowest in r²SCAN. HSE06's and rev-vdW-DF2's formation energies haven't been checked against measurements."], "members": [{"member": "Sb2Te3 (R-3m)", "r²SCAN+rVV10": -1.72, "HSE06": -1.7, "rev-vdW-DF2": -1.36}, {"member": "Sb2Se3 (Pnma)", "r²SCAN+rVV10": -1.41, "HSE06": -1.25, "rev-vdW-DF2": -1.06}, {"member": "Sb2S3 (Pnma)", "r²SCAN+rVV10": -1.58, "HSE06": -1.48, "rev-vdW-DF2": -1.32}], "agreement": {"margin": 0.1, "all methods": {"on_each_member's_sign": {"agree": 3, "disagree": 0}, "on_each_pair's_order": {"agree": 2, "disagree": 0, "too_close_to_tell": 1}}, "HSE06 against r²SCAN+rVV10": {"on_each_member's_sign": {"agree": 3, "disagree": 0}, "on_each_pair's_order": {"agree": 3, "disagree": 0}, "mean_difference": 0.0933, "mean_absolute_difference_as_percent_of_the_mean_size": 5.9, "mean_absolute_difference_in_changes_between_members_as_percent_of_their_mean_size": 45.2}, "rev-vdW-DF2 against r²SCAN+rVV10": {"on_each_member's_sign": {"agree": 3, "disagree": 0}, "on_each_pair's_order": {"agree": 2, "disagree": 0, "too_close_to_tell": 1}, "mean_difference": 0.323, "mean_absolute_difference_as_percent_of_the_mean_size": 20.6, "mean_absolute_difference_in_changes_between_members_as_percent_of_their_mean_size": 32.3}}}]}